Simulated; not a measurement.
{"formula": "CsK4I5", "space_group": "Immm", "property": "spin–orbit splittings at the band edges", "method": {"name": "r²SCAN with spin–orbit coupling", "program": "dft", "known_error": "In our tests on 11 semiconductors with no atom heavier than tellurium, r²SCAN's split-off energies were typically 5% under the measured ones (in Carrier and Wei, arXiv:cond-mat/0403409), while its gaps are usually too narrow, and its spin splittings have had only one test against measurement (Sakano et al., arXiv:1205.3005)."}, "notes": ["The bands, and so the gap, were made self-consistent with spin–orbit coupling, with no atom moved.", "The crystal has an inversion, which with time reversal keeps every level twofold, so no band's spins are split.", "The remaining notes are on the crystal's structure and ground state.", "The gap of a halide in r²SCAN+rVV10 is typically 25 to 35% too narrow, by our tests.", "With spin–orbit coupling a gap in r²SCAN+rVV10 is usually too narrow, so it needn't be nearer the real one than the gap without."], "caution": "Some of these results are doubtful; see the notes after them.", "values": {"r²SCAN_gap_without_the_coupling_eV": 4.56, "r²SCAN_gap_with_the_coupling_eV": 4.25, "valence_top_at": "Γ", "conduction_bottom_at": "Γ", "valence_spin_splitting_meV": 0, "valence_spin_splitting_coefficient_α_eV_Å": 0, "conduction_spin_splitting_meV": 0, "conduction_spin_splitting_coefficient_α_eV_Å": 0}, "structure": {"cell": {"a": 5.022, "b": 7.202, "c": 25.351}, "sites": [["Cs", "2a", 0, 0, 0], ["K", "4i", 0, 0, 0.2054], ["K", "4i", 0, 0, 0.3986], ["I", "2d", 0.5, 0, 0.5], ["I", "4j", 0.5, 0, 0.1106], ["I", "4j", 0.5, 0, 0.302]], "relaxed_in": "r²SCAN+rVV10", "starting_structure": "a calculated one from the Alexandria database"}, "ground_state": {"method": "r²SCAN+rVV10", "program": "dft", "energy_above_hull_meV_per_atom": 21, "magnetic_order": "none"}, "notes_on_the_results": {"notes": ["Without the coupling, the valence edge at Γ has three levels within 27 meV. With it, the second pair of levels there lies 9.5 meV lower than the first, and the third 270 meV lower. The closest fit to one threefold level has a split-off energy of 265 meV. That doesn't count as a value, since without the coupling another level lies only 205 meV beyond them, and may be among those pairs.", "Without the coupling, the conduction edge isn't a threefold level that lies clear of the other bands, so it gets no split-off energy."]}, "run_times": {"this_property": ["r²SCAN single point, 2 runs (10 atoms): 10 s (25 k-points) and 22 s (96 k-points) on 4 vCPUs (Intel Xeon).", "r²SCAN single point with band energies, 2 runs (10 atoms, 25 k-points): 14 s (bands at 4 k-points) and 27 s (bands at 36 k-points) on 4 vCPUs (Intel Xeon).", "r²SCAN+SOC single point with band energies (10 atoms, 25 k-points, with a search for the band edges over many further k-points): 7 s on 16 vCPUs (AMD EPYC).", "Together these used 6.7 vCPU-minutes."]}}